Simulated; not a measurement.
{"formula": "In3GaSb4", "space_group": "I-42m", "property": "surface energy and band edges", "of": {"face": "(0 0 1)", "terminations": ["InGa, with 2 Sb at 1.54 Å beneath it as cut", "2 Sb, with 2 In at 1.66 Å beneath it as cut"]}, "method": {"name": "r²SCAN+rVV10 on a slab", "program": "dft"}, "notes": ["The cut breaks 4.9 Ga–Sb (2.66 Å) and 4.9 In–Sb (2.83 Å) bonds per nm², for the two new faces together.", "The slab's two sides differ, so its energy and stress are their means, and any pair of numbers is in the order of the terminations.", "The slab is bare and stoichiometric. A learned potential (PET-OMat) chose its cut.", "The values leave out spin–orbit coupling.", "The remaining notes are on the crystal's structure and ground state.", "With spin–orbit coupling a gap in r²SCAN+rVV10 is usually too narrow, so it needn't be nearer the real one than the gap without."], "caution": "Some of these results are doubtful; see the notes after them.", "values": {"mean_surface_energy_J_per_m2": null, "ionisation_energy_eV": null, "electron_affinity_eV": null}, "structure": {"cell": {"a": 6.419, "c": 12.813}, "sites": [["In", "2a", 0, 0, 0], ["In", "4d", 0, 0.5, 0.25], ["Ga", "2b", 0, 0, 0.5], ["Sb", "8i", 0.2384, 0.2384, 0.3794]], "relaxed_in": "r²SCAN+rVV10", "starting_structure": "a calculated one from the Alexandria database", "slab": {"atoms": 48, "thickness_A": 19.2, "surface_cell": {"a": 9.08, "b": 9.08, "gamma": 90.0}}}, "ground_state": {"method": "r²SCAN+rVV10", "program": "dft", "energy_above_hull_meV_per_atom": 5, "magnetic_order": "none"}, "notes_on_the_results": {"notes": ["As cut, the slab seems to have an electric field inside, from a polar cut or from charge that passes between its sides, and it wasn't relaxed. Another termination of this face needn't have one. Such a field tilts a slab's levels, and makes its energy depend on its thickness. So its figures are unreliable, and none is given as a value.", "The remaining notes are on the crystal's structure and ground state.", "In r²SCAN+rVV10, a gap as narrow as this crystal's is often half the real one, or less."], "on_the_method": {"known_error": "None applies, since it gives no value."}}, "run_times": {"this_property": ["The learned potential PET-OMat, first guess at the structure, which DFT may not use (8 atoms): 7 s on 4 vCPUs (AMD EPYC).", "The learned potential PET-OMat, screening and relaxations of candidate slabs, 4 runs (at most 128 atoms): from 51 s (1 face) to 4.2 min (13 faces) on 16 vCPUs, summing to 6.8 min.", "r²SCAN+rVV10 single point, 24 runs: from 17 s (24 atoms, 9 k-points, cell with vacuum) to 6.1 min (64 atoms, 36 k-points, cell with vacuum) on 16 vCPUs, summing to 32 min.", "r²SCAN+rVV10 single point, 6 runs: from 14 s (8 atoms, 128 k-points) to 47 s (16 atoms, 60 k-points) on 4 vCPUs, summing to 2.6 min.", "r²SCAN+rVV10 relaxation in a fixed cell, 11 runs (cell with vacuum): from 20 s (16 atoms, 16 k-points, 4 steps) to 3.2 min (48 atoms, 8 k-points, 11 steps) on 16 vCPUs (AMD EPYC), summing to 18 min.", "r²SCAN+rVV10 single point with band energies, 4 runs (cell with vacuum): from 31 s (24 atoms, 25 k-points, bands at 16 k-points) to 3.5 min (64 atoms, 10 k-points, bands at 17 k-points) on 16 vCPUs (AMD EPYC), summing to 7.9 min.", "r²SCAN+rVV10 single point with band energies (8 atoms, 75 k-points, bands at 1 k-point): 11 s on 4 vCPUs (AMD EPYC).", "HSE06 single point with band energies, 2 runs (8 atoms, 75 k-points): 39 s (bands at 1 k-point) and 44 s (bands at 3 k-points) on 16 vCPUs (AMD EPYC).", "HSE06 single point, 3 runs (cell with vacuum): from 4.2 min (16 atoms, 9 k-points) to 25 min (24 atoms, 12 k-points) on 16 vCPUs (AMD EPYC), summing to 38 min.", "HSE06 single point, 2 runs (48 atoms, 6 k-points, cell with vacuum): 81 min to 3.0 h each on 32 vCPUs (AMD EPYC).", "Together these used 168 vCPU-hours.", "These runs were for 6 cuts of its faces together."]}}